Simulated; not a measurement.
{"formula": "Cs2KScCl6", "space_group": "Fm-3m", "property": "lattice thermal conductivity", "of": {"temperature_K": 300}, "method": {"name": "harmonic phonons by finite displacements in r²SCAN+rVV10", "program": "Our DFT code for the forces and phonopy 4.13 for the interpolation, with our own scripts for the force constants and sums", "known_error": "In our tests of r²SCAN, 11 of 136 crystals with a measured structure had an imaginary mode, and in 7 crystals whose lowest mode was at 20i to 73i cm⁻¹, VASP's lay within 9 cm⁻¹ of it."}, "notes": ["The remaining notes are on the crystal's structure and ground state.", "The gap of a halide in r²SCAN+rVV10 is typically 25 to 35% too narrow, by our tests."], "caution": "Some of these results are doubtful; see the notes after them.", "structure": {"cell": {"a": 10.805}, "sites": [["Cs", "8c", 0.25, 0.25, 0.25], ["K", "4a", 0, 0, 0], ["Sc", "4b", 0.5, 0.5, 0.5], ["Cl", "24e", 0.2708, 0, 0]], "relaxed_in": "r²SCAN+rVV10", "starting_structure": "a calculated one from the Materials Project"}, "values": {"conductivity_W_per_m_K": null}, "ground_state": {"method": "r²SCAN+rVV10", "program": "our DFT code", "energy_above_hull_meV_per_atom": 0, "magnetic_order": "none"}, "notes_on_the_results": {"notes": ["No conductivity was calculated, since the Boltzmann equation needs every phonon to be real.", "There are imaginary modes at 3 of the 6 wavevectors that were calculated. The lowest calculated mode is 24i cm⁻¹ at Γ. It has 100% of its kinetic energy on Cl. Cl moves furthest. So the crystal would probably distort at 0 K, unless zero-point motion prevents it. Heat can make such a structure stable, which harmonic phonons can't show."]}, "run_times": {"this_property": ["Our DFT code, r²SCAN+rVV10 single point, 5 runs (10 atoms, 4×4×4 k-mesh): 11 to 27 s each on 4 vCPUs (AMD EPYC), summing to 1.9 min.", "Our DFT code, r²SCAN+rVV10 single point, 20 runs: from 13 s (20 atoms, 32 k-points) to 38 s (40 atoms, 16 k-points) on 16 vCPUs (AMD EPYC), summing to 6.6 min.", "Our DFT code, r²SCAN DFPT permittivity and Born charges with their ground state (10 atoms, 3×3×3 k-mesh, further k-points of its own for the field's response): 21 s on 4 vCPUs (AMD EPYC).", "phonopy, phonon spectrum and thermal properties from given force constants (10 atoms): 2 s on 4 vCPUs (Intel Xeon).", "phonopy, phonon density of states from given force constants (10 atoms): 2 s on 4 vCPUs (Intel Xeon).", "Together these used 1.9 vCPU-hours."]}}